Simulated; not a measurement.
{"formula": "AgF3", "space_group": "P6_122", "property": "effective masses", "method": {"name": "r²SCAN without spin–orbit coupling or phonons, as the bare bands' conductivity masses, averaged over each edge's carriers at 300 K", "program": "The DFT code and BoltzTraP2 26.3.1", "known_error": "We have no test on the edges of a gap that may lie between d levels, whose masses depend strongly on the functional."}, "notes": ["A carrier's mass is the harmonic mean over directions.", "The distance to the next band is the least at one k-point, among the states within 0.1 eV of the edge.", "The remaining notes are on the crystal's structure and ground state.", "In our tests on oxides and fluorides of Cu or Ag that is beyond divalent, the gap in r²SCAN was typically 45 to 65% narrower than HSE06's, which may itself be too wide."], "caution": "Some of these results are doubtful; see the notes after them.", "structure": {"cell": {"a": 5.032, "c": 15.417}, "sites": [["Ag", "6b", 0.2792, 0.5584, 0.25], ["F", "6a", 0.2316, 0, 0], ["F", "12c", 0.1315, 0.4615, 0.6634]], "relaxed_in": "r²SCAN", "starting_structure": "a calculated one from the Materials Project"}, "values": {"electron_mass_mₑ": 1.6, "electron_masses_by_direction_mₑ": {"in the ab plane": 2.0, "along c": 1.2}, "electron_density_of_states_mass_mₑ": 3.2, "effective_density_of_conduction_states_at_300_K_per_cm3": 1.5e+20, "conduction_bottom_at": "M", "distance_to_the_next_conduction_band_eV": 0.07, "hole_mass_mₑ": 1.8, "hole_masses_by_direction_mₑ": {"in the ab plane": 4.5, "along c": 0.8}, "hole_density_of_states_mass_mₑ": 2.4, "effective_density_of_valence_states_at_300_K_per_cm3": 9.4e+19, "valence_top_at": "Γ", "distance_to_the_next_valence_band_eV": 0.22}, "ground_state": {"method": "r²SCAN", "program": "dft", "energy_above_hull_meV_per_atom": 0, "magnetic_order": "none"}, "notes_on_the_results": {"notes": ["The gap of these bands, 0.68 eV, is well under HSE06's with spin–orbit coupling, 2.04, so their edges may be other states than the real ones, or have other shapes."]}, "run_times": {"this_property": ["r²SCAN single point with band energies, 6 runs (24 atoms, 72 k-points): from 10 s (bands at 20 k-points) to 88 s (bands at 320 k-points) on 16 vCPUs (AMD EPYC), summing to 4.3 min.", "BoltzTraP2, band interpolation and Boltzmann transport (24 atoms, 7 bands, 434 irreducible k-points): 18 s on 4 vCPUs (Intel Xeon).", "Together these used 70 vCPU-minutes."]}}